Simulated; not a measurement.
{"formula": "LiSrAlF6", "space_group": "P-31c", "property": "electric field gradients and quadrupole couplings", "method": {"name": "r²SCAN", "program": "dft", "known_error": "In our tests on 74 crystals, 83 quadrupole couplings of various elements lay typically 10% from the measured ones, and within 25% four times in five, though small ones can be far off."}, "notes": ["The gradients are for atoms at rest. Vzz is the tensor's principal value of largest size. A coupling is the size of eQVzz/h, for the isotope's tabulated quadrupole moment Q (Stone, IAEA, INDC(NDS)-0833, 2021).", "The remaining notes are on the crystal's structure and ground state.", "The gap of a halide in r²SCAN is typically 25 to 35% too narrow, by our tests."], "structure": {"cell": {"a": 5.06, "c": 10.295}, "sites": [["Li", "2c", "1/3", "2/3", 0.25], ["Sr", "2b", 0, 0, 0], ["Al", "2d", "2/3", "1/3", 0.25], ["F", "12i", 0.029, 0.3862, 0.6491]], "relaxed_in": "r²SCAN", "starting_structure": "a calculated one from the Materials Project"}, "values": {"sites": {"Li": {"Vzz_1e21_V_per_m2": 0.009, "asymmetry": 0.0, "isotope": "7Li", "quadrupole_coupling_size_MHz": 0.0083, "highest_NQR_line_MHz": 0.0042}, "Sr": {"Vzz_1e21_V_per_m2": -4.41, "asymmetry": 0.0, "isotope": "87Sr", "quadrupole_coupling_size_MHz": 32.6, "highest_NQR_line_MHz": 5.43}, "Al": {"Vzz_1e21_V_per_m2": 0.008, "asymmetry": 0.0, "Vzz_axis": "along c", "isotope": "27Al", "quadrupole_coupling_size_MHz": 0.028, "highest_NQR_line_MHz": 0.008}, "F": {"Vzz_1e21_V_per_m2": 5.76, "asymmetry": 0.27}}}, "ground_state": {"method": "r²SCAN", "program": "dft", "energy_above_hull_meV_per_atom": 0, "magnetic_order": "none"}, "notes_on_the_results": {"notes": ["By Löwdin's projections, Al's p orbital along the axis of Vzz holds 0.36 electrons, and the two across it 0.37 each on average. These counts move charge from anions to cations, so they compare only between sites with like neighbours, and to about 0.03 electron. In our tests an imbalance of under 0.2 electron followed the gradient poorly."]}, "run_times": {"this_property": ["r²SCAN single point with electric field gradients (18 atoms, 256 k-points): 9 s on 4 vCPUs (AMD EPYC).", "r²SCAN single point (18 atoms, 256 k-points): 16 s on 4 vCPUs (AMD EPYC).", "Together these used 1.7 vCPU-minutes."]}}